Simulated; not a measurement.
{"formula": "ZrO2", "space_group": "Pca2_1", "property": "point defect", "of": {"defect": "interstitial Mg"}, "method": {"name": "r²SCAN supercell at one k-point, searched from several starting structures in PBEsol, corrected for its size, and set against HSE06's band edges, with the energies of the states that are stable or nearly so from a larger supercell of 192 atoms", "program": "VASP 6.6.1, with our DFT code for the band edges and the permittivity, and pydefect 0.10.1 for the correction", "known_error": "This sort of defect wasn't checked systematically, but donors' levels deeper than 0.1 eV were 0.4 eV from measured ones on average, and anion vacancies' 0.6 eV; formation energies were 0.5 eV off for Schottky and Frenkel pairs, nearly all in halides, and a like calculation of neutral oxygen vacancies was 0.8 eV off; those tests had no larger supercell."}, "notes": ["Charges from +2 to −2 were calculated, in a supercell of 96 atoms whose images lie 10.6 Å apart. There, at one mean-value k-point, away from Γ, VASP relaxed 23 defect structures with PBEsol, and then, with r²SCAN, the best at each charge that the defect held. A relaxation stops, often at its first step in the second functional, once it is predicted to gain under 4 meV more in the first or 8 meV in the second, and that gain is counted. One that runs out of steps may have up to 50 meV left. The size correction (after Kumagai and Oba) uses a static permittivity of 22 to 28 by axis.", "Only its likeliest places were calculated, so a lower one may have been missed. Only the nearest neighbours are listed, so longer bonds may be left out. HSE06 often makes so wide a gap too narrow, by a few tenths of an eV or, in the widest, by over 2 eV, so levels may lie further from one edge or both than is given, and one just inside the true gap may be missed. The edges' error also passes into the formation energies of charged states, and of those with a shallow or localised carrier.", "The remaining notes are on the crystal's structure and ground state.", "The gap in r²SCAN is typically 20 to 30% too narrow, by our tests."], "caution": "Some of these results are doubtful; see the notes after them.", "values": {"host_band_gap_eV": 5.5, "stable_charges": [2, 1], "further_charges_may_be_stable": true, "transition_levels": [{"charges": "+2/+1", "above_valence_band_eV": 4.56, "below_conduction_band_eV": 0.93, "kind": "electron localised at the defect"}], "formation_energy_with_fermi_level_at_valence_band_top_eV": {"+2": -4.84, "+1": -0.28}, "formation_energy_with_fermi_level_in_mid_gap_eV": 0.66, "growth_for_these_energies": {"favours_the_defect": "most", "chemical_potentials_from_elements_at_0_K_eV": {"Mg": -0.58}, "in_equilibrium_with": ["solid MgO from the Materials Project", "solid ZrO (structure by analogy)"]}, "unpaired_electrons": {"+2": 0, "+1": 1}, "capture_of_a_carrier": {"charge_before": 1, "captures": "hole", "zero_phonon_line_eV": 4.56, "relaxation_energy_eV": 1.09, "mean_phonon_energy_meV": 58, "huang_rhys_factor": 18.8, "classical_barrier_to_nonradiative_capture_eV": 2.76, "emission_peak_if_radiative_eV": 3.47, "emission_width_at_300_K_eV": 0.66}}, "structure": {"cell": {"a": 5.287, "b": 5.073, "c": 5.098}, "sites": [["Zr", "4a", 0.0306, 0.2336, 0], ["O", "4a", 0.1342, 0.4323, 0.3582], ["O", "4a", 0.2294, 0.9637, 0.7512]], "relaxed_in": "r²SCAN", "starting_structure": "a calculated one from the Materials Project"}, "ground_state": {"method": "r²SCAN", "program": "our DFT code", "energy_above_hull_meV_per_atom": 17, "magnetic_order": "none"}, "notes_on_the_results": {"notes": ["Aligned by the mean electrostatic potential, HSE06's valence-band top lies 0.73 eV below r²SCAN's, and its conduction-band bottom 0.38 eV above r²SCAN's, whose gap is 4.39 eV with the supercell's settings. Unless it is said below, a deep level stays put while those edges move, so its depth changes by that edge's shift.", "With r²SCAN, VASP also relaxed the states that are stable or nearly so in a larger supercell, of 192 atoms whose images lie 14.4 Å apart, and corrected them likewise. That changed their energies by +0.09 eV at +2, +0.03 eV at +1 with the electron trapped, +0.02 eV at 0, +0.04 eV at −1 and +0.10 eV at −2. The results include those changes, while the structures, the relaxation that follows a capture and any other state's energy are the first cell's. Counting from the valence-band top, the first cell alone gave (+2/+1) at 4.62 eV; (+1/−2) at 4.85 eV. Not all of that is settled.", "At the level (+2/+1) the electron is localised on a pair of Zr that were 3.33 Å apart. Its energy is taken from the orbital that it fills, in the distorted cell with that orbital empty, since r²SCAN would spread it out, and moves with the conduction-band bottom from r²SCAN to HSE06.", "At a charge of +2, it has 6 O at 1.90 to 2.11 Å. At a charge of −2, it has 5 O at 1.92 to 2.03 Å, and 2 Zr atoms have moved 0.7 Å away from it. At a charge of +1 the defect has the localised electron. It is shared by two Zr, which close from 3.33 to 3.09 Å and hold 49% and 20% of its orbital.", "At a charge of 0 it or the atoms near it can rearrange, but the best such structure that was found misses being stable by 0.03 eV where it comes nearest: it has 5 O at 1.90 to 2.03 Å.", "From its element at 0 K, whatever else that would form, it costs 0.58 eV less.", "At a charge of +1 the defect can capture a hole from the valence-band top, which frees 4.56 eV. The atoms then move, by 3.3 amu^½ Å in mass-weighted distance, and give 1.09 eV to phonons, so the emission peaks at 3.47 eV. Of that relaxation, 0.29 eV is the correction for the cell's size, mostly for the ions' polarisation beyond it. The motion and its forces are only those within the cell. By the forces that set off that motion, the phonons' mean energy is 58 meV, and so the Huang–Rhys factor is 19. That makes the band 0.59 eV wide at half its height in the cold, and 0.66 eV at 300 K. The two states' parabolas cross 2.8 eV up, which is the classical barrier to capture without light. Any error in HSE06's gap passes into these energies. Stiff modes rule the phonons' mean energy, so the Huang–Rhys factor is a lower bound. The hole is taken from its band's edge, though by this method it first traps itself in this crystal, by 0.52 eV, which would lower the zero-phonon line by as much. In our tests in GaN, this method's emission peaks were 0.15 to 0.9 eV too low.", "At a charge of −2 the defect has more electrons than its kind usually holds. The extra electrons may be trapped on the host's atoms beside it, and no run shows whether they would be lower if trapped far away.", "A charge more negative than 0 would be unusual for this defect, and isn't counted. By this method an electron also traps itself in the perfect crystal, by perhaps 0.28 eV, so no more than the rest of its depth binds it to the defect. Whether a charge more negative than +1 is stable isn't known, since that turns on an energy that this method can't give.", "These numbers aren't settled, and are only for information. With the Fermi level at the valence-band top, the formation energy came out at 4.63 eV at a charge of 0, 9.55 eV at −1 and 14.35 eV at −2. Counted from the valence-band top, the runs put the level (+1/−2) at 4.88 eV.", "O₂ is taken as no richer than at 1000 K and 1 bar, and all else is at 0 K. With the Fermi level less than 2.42 eV above the valence-band top its energy is below zero, so it would form until it had pushed the Fermi level back.", "The functionals r²SCAN and HSE06 agree that this defect can turn positive (a donor level), and that it is stable at a charge of +2 and +1. A level counts here however deep it is, and needn't dope the crystal. Further charges may be stable in each. The one level that can be compared is (+2/+1): r²SCAN and HSE06 put it 83% and 86% of the way up their gaps, and differ by 3% of the gap. These results aren't independent: the hybrid starts from r²SCAN's structures and spins and tries no other charge, and r²SCAN takes HSE06's band edges. The defect wasn't calculated in DD-RSH-CAM.", "Across a series of dopants between the atoms in this crystal, r²SCAN and HSE06 agree on the trend of the levels that both give as values. Among 10 dopants, 40 pairs of those levels have the same charges and lie at least 5% of the gap apart in some functional, and both put 40 of these pairs in the same order. That leaves out any level that one of them doesn't settle, on which they may agree less. On whether a dopant can turn positive, negative, both or neither anywhere in the gap, they agree for 10 of the 10 whose stable charges both give. DD-RSH-CAM has too few of those levels to be compared.", "The remaining notes are on the crystal's structure and ground state.", "The crystal lies 17 meV per atom above another structure of this formula, a measured one (COD 2300296) in space group P2_1/c."]}, "run_times": {"this_property": ["Our DFT code, r²SCAN single point (12 atoms, 72 k-points): 4 s on 4 vCPUs (AMD EPYC).", "Our DFT code, HSE06 single point with band energies (12 atoms, 36 k-points, bands at 8 k-points): 55 s on 16 vCPUs (Intel Xeon).", "Our DFT code, r²SCAN single point with band energies (12 atoms, 128 k-points, bands at 4 k-points): 6 s on 4 vCPUs (AMD EPYC).", "Our DFT code, r²SCAN DFPT Γ-point phonons, permittivity and Born charges with their ground state (12 atoms, 72 k-points, further k-points of its own for the field's response): 13 s on 16 vCPUs (AMD EPYC).", "pydefect, finite-size charge corrections, 33 runs: 2 to 7 s each on 4 vCPUs (AMD EPYC), summing to 1.8 min.", "Its runs, timed or not, include those on the perfect crystal, and any on an element, but not those behind its hull of competing phases."]}}